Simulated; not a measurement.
{"formula": "MgHg3Se4", "space_group": "P-43m", "property": "Seebeck coefficient against doping and temperature", "of": {"carriers": "holes"}, "method": {"name": "Boltzmann equation at a constant relaxation time, on r²SCAN's bands with spin–orbit coupling and without rVV10", "program": "The DFT code and BoltzTraP2 26.3.1", "known_error": "In our tests on 18 doped crystals with gaps under 1 eV in r²SCAN, it missed 76 measured coefficients by 24 μV/K in the median, and nine in ten by under 100."}, "notes": ["BoltzTraP2 interpolated the bands from 95 k-points that symmetry leaves distinct, and misses further points near the edges by about 2 meV.", "The undoped values hang on the gap, and the coefficient above all on the assumption that electrons and holes have the same relaxation time. At 300 K they hold only for a perfect crystal, since a real one's defects can outnumber so few carriers.", "Each mass is that of one parabolic band with as many holes and the same conductivity or Seebeck coefficient. Those are of the holes alone, and count the undoped crystal's own among them.", "While one sign of carrier conducts, the coefficient depends on how the relaxation time changes with energy, and not on its length. The second set of values has scattering in proportion to the density of states, which in doped crystals missed measurements by more, nearly always falling short, and sometimes had the wrong sign.", "Doping only moves the Fermi level in the static crystal's bands, which is crude at 10²¹ per cm³. Phonon drag and polarons are left out, and whether the crystal can be so doped or so heated isn't calculated.", "The remaining notes are on the crystal's structure and ground state.", "The ground state's two gaps alone don't show whether spin–orbit coupling has inverted the bands."], "caution": "Some of these results are doubtful; see the notes after them.", "structure": {"cell": {"a": 6.089}, "sites": [["Mg", "1a", 0, 0, 0], ["Hg", "3c", 0, 0.5, 0.5], ["Se", "4e", 0.2437, 0.2437, 0.2437]], "relaxed_in": "r²SCAN+rVV10", "starting_structure": "a calculated one, made by putting other elements into a structure from the Materials Project or the Crystallography Open Database and relaxing it with the learned potential PET-OMat"}, "values": {"net_doping_per_cm3": [1e+18, 1e+19, 1e+20, 1e+21], "seebeck_coefficient_microvolt_per_K": {"300 K": [503, 327, 150, 57], "600 K": [-106, 339, 244, 108], "900 K": [-105, 58, 296, 148]}, "seebeck_coefficient_with_scattering_by_density_of_states_microvolt_per_K": {"300 K": [-318, 242, 102, 22], "600 K": [-173, -282, 62, 49], "900 K": [-100, -151, -193, 61]}, "conductivity_over_relaxation_time_1e18_per_ohm_m_s": {"300 K": [0.034, 0.33, 3.2, 28], "600 K": [0.27, 0.35, 3.1, 28], "900 K": [1.1, 0.82, 3.0, 27]}, "undoped_seebeck_coefficient_microvolt_per_K": {"300 K": -312, "600 K": -160, "900 K": -115}, "undoped_seebeck_coefficient_with_scattering_by_density_of_states_microvolt_per_K": {"300 K": -307, "600 K": -138, "900 K": -93}, "undoped_conductivity_over_relaxation_time_1e18_per_ohm_m_s": {"300 K": 0.018, "600 K": 0.37, "900 K": 1.2}, "undoped_carriers_of_each_sign_per_cm3": {"300 K": 3e+16, "600 K": 8.6e+17, "900 K": 3.7e+18}, "fermi_level_below_the_valence_band_top_eV": {"300 K": [-0.09, -0.03, 0.05, 0.23], "600 K": [-0.22, -0.12, 0.01, 0.22], "900 K": [-0.31, -0.23, -0.06, 0.19]}, "conductivity_mass_in_electron_masses": {"300 K": [0.85, 0.85, 0.88, 1.0], "600 K": [0.91, 0.91, 0.92, 1.0], "900 K": [0.96, 0.96, 0.97, 1.0]}, "seebeck_mass_in_electron_masses": {"300 K": [1.3, 1.3, 1.3, 1.9], "600 K": [1.5, 1.5, 1.5, 2.0], "900 K": [1.7, 1.7, 1.7, 2.0]}, "highest_power_factor_over_relaxation_time_1e10_W_per_m_K2_s": {"300 K": 9.1, "600 K": 33, "900 K": 60}, "doping_at_that_power_factor_per_cm3": {"300 K": 1e+21, "600 K": 1e+21, "900 K": 1e+21}, "seebeck_coefficient_at_that_power_factor_microvolt_per_K": {"300 K": 57, "600 K": 108, "900 K": 148}, "with_a_coefficient_of_at_least_100_microvolt_per_K": {"highest_power_factor_over_relaxation_time_1e10_W_per_m_K2_s": {"300 K": 7.5}, "doping_at_that_power_factor_per_cm3": {"300 K": 2e+20}, "seebeck_coefficient_at_that_power_factor_microvolt_per_K": {"300 K": 102}}, "gap_of_these_bands_eV": 0.23}, "ground_state": {"method": "r²SCAN+rVV10", "program": "dft", "energy_above_hull_meV_per_atom": 37, "magnetic_order": "none"}, "notes_on_the_results": {"notes": ["The undoped crystal's own electrons and holes change the coefficient by 10 μV/K or more up to 10¹⁸ per cm³ at 300 K, up to 10¹⁹ at 600 K and up to 10²⁰ at 900 K, and the second set's often at heavier doping and lower temperature too. Those values, of which some even have their sign reversed, hang on the gap, and on giving electrons and holes the same relaxation time. r²SCAN usually makes a gap too narrow. HSE06 gives these bands a gap of 0.65 eV.", "The bands have a gap of 0.23 eV, against a gap of 0.33 eV without spin–orbit coupling.", "Within 0.3 eV of their top, the valence bands have maxima at Γ (one valley, shared by 2 bands) and at Γ (one valley, 0.27 eV lower).", "The highest power factor is sought among the dopings of 10¹⁷ to 10²¹ per cm³ that give the coefficient the carriers' own sign, and leave the Fermi level within 0.5 eV of the gap. At 300, 600 and 900 K it is still rising at one of those limits. At 300 K its coefficient is under 100 μV/K in size, so the carriers' own conduction of heat would leave a poor thermoelectric.", "The remaining notes are on the crystal's structure and ground state.", "In r²SCAN+rVV10, a gap as narrow as this crystal's is often half the real one, or less."]}, "run_times": {"this_property": ["r²SCAN single point, 2 runs (8 atoms): 5 s (54 k-points) and 7 s (256 k-points) on 4 vCPUs (AMD EPYC).", "r²SCAN single point with band energies, 3 runs (8 atoms, 5×5×5 k-mesh): from 6 s (bands at 2 k-points) to 10 s (bands at 36 k-points) on 4 vCPUs (AMD EPYC), summing to 25 s.", "r²SCAN+SOC single point with band energies, 3 runs (8 atoms, 5×5×5 k-mesh): from 12 s (bands at 19 k-points) to 24 s (bands at 57 k-points) on 16 vCPUs (AMD EPYC), summing to 51 s.", "r²SCAN+SOC single point with band energies (8 atoms, 5×5×5 k-mesh, bands at 8 k-points): 25 s on 4 vCPUs (AMD EPYC).", "BoltzTraP2, band interpolation and Boltzmann transport (8 atoms, 12 bands, 95 irreducible k-points): 9 s on 4 vCPUs (AMD EPYC).", "BoltzTraP2, band interpolation and search for valleys (8 atoms, 12 bands, 95 irreducible k-points): 8 s on 4 vCPUs (AMD EPYC).", "Together these used 19 vCPU-minutes."]}}